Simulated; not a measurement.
{"formula": "Rb2Co3Se4", "space_group": "Fmmm", "property": "refractive index and optical absorption", "method": {"name": "r²SCAN+rVV10 by independent particles, moved to HSE06's gap, without excitons, local fields, phonons or spin–orbit coupling", "program": "dft", "known_error": "We have no test on magnets, and in our tests on 54 other crystals with direct gaps over 1.2 eV, it missed the refractive index measured below the gap by 3% on average."}, "notes": ["HSE06 can open a false gap in a magnetic chalcogenide, pnictide or intermetallic compound of V, Cr, Fe, Co or Ni that is really a metal, or make a real gap far too wide: in one of our tests three times the measured one.", "The onsets share the error of HSE06's gap. In our tests on 44 magnetic insulators of 3d metals, HSE06 missed the measured gap, mostly an edge of absorption, by 0.7 eV on average, and was usually too wide.", "The remaining notes are on the crystal's structure and ground state.", "Without a U, the gap in r²SCAN+rVV10 of a compound with moments on an open d shell can be several times too narrow.", "r²SCAN+rVV10 can choose the wrong magnetic order, or give one to a crystal that really has none."], "caution": "Some of these results are doubtful; see the notes after them.", "values": {"refractive_index_at_long_wavelengths": 2.61, "electronic_permittivity": 6.84, "refractive_index_at_589_nm": 3.02, "refractive_index_at_589_nm_by_polarisation": {"along a": 3.17, "along b": 3.16, "along c": 2.69}, "birefringence_at_long_wavelengths": 0.275, "birefringence_at_589_nm": 0.477, "abbe_number": null, "onset_of_direct_absorption_at_1_per_μm_eV": 2.46, "onset_above_band_gap_eV": 0.45, "onset_of_direct_absorption_at_10_per_μm_eV": 2.78, "direct_absorption_at_589_nm_per_μm": 0, "efficiency_of_an_ideal_solar_cell_0.5_μm_thick_by_direct_absorption_percent": 10.7}, "structure": {"cell": {"a": 5.959, "b": 10.229, "c": 13.994}, "sites": [["Rb", "8i", 0, 0, 0.3432], ["Co", "4a", 0, 0, 0], ["Co", "8e", 0.25, 0.25, 0], ["Se", "16m", 0, 0.1669, 0.112]], "relaxed_in": "r²SCAN+rVV10", "starting_structure": "a calculated one from the Alexandria database"}, "ground_state": {"method": "r²SCAN+rVV10", "program": "dft", "energy_above_hull_meV_per_atom": 67, "magnetic_order": "antiferromagnetic", "kind_of_order_is_decided_in_this_method": false}, "notes_on_the_results": {"notes": ["Every transition is moved up by 1.22 eV, which makes the least direct gap 2.38 eV, as in HSE06. The band gap in HSE06 is 2.01 eV, and without phonons nothing is absorbed between the two.", "The transition across r²SCAN+rVV10's least direct gap is forbidden or nearly so: its Kane energy 2|p|²/m is under 0.01 eV. The first transition at that point whose mean Kane energy is 1 eV or more lies 0.80 eV higher.", "The polarisations' onsets lie close together: their spread, from where one reaches 1 per μm to where all do, is 0.02 eV.", "Up to 9 eV, the mean ε₂, smoothed by 0.1 eV, has 5 peaks, of which the lowest in energy and the most prominent are 13 at 3.1 eV, 6.1 at 4.9 eV, 6.9 at 5.5 eV and 5.0 at 7.5 eV.", "The mean index rises by 0.6379 from 656 to 486 nm, for an Abbe number of 3.2, which doesn't count, since the crystal absorbs at or near those wavelengths.", "Sunlight (AM1.5G) offers 14.4 mA/cm² above the band gap of 2.01 eV, of which a film 500 nm thick on a mirror, with no reflection at its front, absorbs 6.9 by direct transitions. With only the radiative loss of a perfect absorber with that gap, a film's efficiency would be 10.7%. With so indirect a gap a real film also absorbs with a phonon's help, as silicon does, and could be far more efficient. That is as uncertain as the absorption near the edge.", "The shift exceeds the gap that it corrects, so the strength of the absorption near the edge is uncertain. Where that absorption is strong, the index is uncertain too, even at long wavelengths. In a magnet one shift for all transitions is crude, and those within an ion's own shell, which colour many such crystals, are missing.", "The remaining notes are on the crystal's structure and ground state.", "The crystal lies 67 meV per atom above another structure of this formula, one built by analogy with a form of Rb₂Mn₃Se₄, in space group Ibam.", "The magnetic order is undecided, since the lowest states are too close to rank with confidence.", "The gap depends on the order: in r²SCAN+rVV10 and on the same k-points, another state, with a net moment of 3.0 μB per formula unit, has a gap that is 0.15 eV narrower."]}, "run_times": {"this_property": ["HSE06 single point with band energies (18 atoms, 24 k-points, bands at 8 k-points, spin-polarised): 4.3 min on 16 vCPUs (Intel Xeon).", "r²SCAN+rVV10 single point with independent-particle optics (18 atoms, 96 k-points, 48-point k-mesh for the optics, 242 bands, k·p interpolation between the k-points, spin-polarised): 2.0 min on 16 vCPUs (Intel Xeon).", "r²SCAN+rVV10 single point with independent-particle optics (18 atoms, 96 k-points, 1 k-point for the optics, 57 empty bands, spin-polarised): 42 s on 16 vCPUs (AMD EPYC).", "Together these used 1.9 vCPU-hours."]}}